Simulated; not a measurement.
{"formula": "LaIn2AlSe6", "space_group": "C2/c", "property": "relaxed structure and formation energy", "method": {"name": "r²SCAN+rVV10", "program": "dft"}, "notes": ["A learned potential took the relaxation's first steps, and DFT finished it. No distortion of lower symmetry was looked for, except any that an order of spins or orbitals brings, so the crystal may be unstable against one.", "The hull is built from a list of measured and predicted phases of these elements, in the same method. Most of those were relaxed by a learned potential and then loosely by DFT, which in a few left the potential's cell as it was.", "A label such as Se1 counts that element's sites, in the structure's order.", "Our list of phases has no other structure of this formula, so none was compared.", "The gap in r²SCAN+rVV10 is typically 20 to 30% too narrow, by our tests."], "values": {"formation_energy_eV_per_atom": -1.086, "energy_above_hull_meV_per_atom": 103, "cohesive_energy_eV_per_atom": 4.03, "band_gap_eV": 1.7, "gap_is_direct": false, "least_direct_gap_eV": 1.74, "density_g_per_cm3": 5.1, "volume_Å3_per_atom": 28.31, "magnetic_order": "none", "dimensions_of_bonding": 3, "is_polar": false, "nearest_neighbours_Å": {"Al–Se": 2.36, "In–Se": 2.55, "La–Se": 3.02}, "neighbours": {"La": "8 Se at 3.02 to 3.30 Å", "In": "4 Se at 2.55 to 2.66 Å [InSe₄, with angles of 94 to 133°]", "Al": "4 Se (2 at 2.36 and 2 at 2.43 Å) [AlSe₄, with angles of 98, 104, 107 and 143°]", "Se1": "1 Al at 2.43 Å, 1 In at 2.66 Å (Al–Se–In 124°) and 2 La at 3.10 and 3.20 Å", "Se2": "1 Al at 2.36 Å, 1 In at 2.58 Å (Al–Se–In 132°) and 1 La at 3.02 Å", "Se3": "2 In at 2.55 and 2.59 Å (105° apart) and 1 La at 3.30 Å"}, "shortest_distances_of_other_pairs_Å": {"La–Al": 3.83}, "lowest_mixture_of_other_formulas": [{"formula": "La9Al5Se21", "space_group": "R3", "share_of_atoms": 0.389, "formation_energy_eV_per_atom": -1.901, "structure_is_from": "the Materials Project"}, {"formula": "In2Se3", "space_group": "I4_1/amd", "share_of_atoms": 0.389, "formation_energy_eV_per_atom": -0.674, "structure_is_by_analogy": true}, {"formula": "InAlSe3", "space_group": "P6_1", "share_of_atoms": 0.222, "formation_energy_eV_per_atom": -0.847, "structure_is_from": "the Materials Project"}], "energy_above_that_mixture_meV_per_atom": 103}, "structure": {"cell": {"a": 13.681, "b": 11.774, "c": 7.642, "beta": 113.08}, "sites": [["La", "4e", 0, 0.1601, 0.25], ["In", "8f", 0.1767, 0.4403, 0.1927], ["Al", "4e", 0, 0.8214, 0.25], ["Se", "8f", 0.1117, 0.0554, 0.6519], ["Se", "8f", 0.132, 0.2425, 0.0378], ["Se", "8f", 0.1358, 0.3825, 0.4835]], "relaxed_in": "r²SCAN+rVV10", "before_relaxation": {"source": "a calculated one from the Alexandria database", "space_group": "C2/c", "cell": {"a": 13.947, "b": 11.965, "c": 7.743, "beta": 113.27}, "sites": [["La", "4e", 0, 0.1596, 0.25], ["In", "8f", 0.1785, 0.4395, 0.1865], ["Al", "4e", 0, 0.8237, 0.25], ["Se", "8f", 0.1098, 0.0545, 0.65], ["Se", "8f", 0.1303, 0.2398, 0.0399], ["Se", "8f", 0.1366, 0.3845, 0.4759]]}}, "notes_on_the_results": {"notes": ["Through its 8 Se, La shares edges with 2 La, 2 In and 3 Al, and corners with 6 In. Through its 4 Se, In shares an edge with 1 La, and corners with 3 La, 2 In (In–Se–In 105°) and 2 Al. Through its 4 Se, Al shares edges with 3 La, and corners with 4 In.", "The formation energy is relative to double hcp La, fcc In, fcc Al and trigonal Se.", "No moments survive from a start with parallel spins.", "The band gap is indirect, from Γ to a point near k = (0.51, 0, −0.26). At their nearest, the two edges' k-points lie 0.27 Å⁻¹ apart. The least direct gap lies at Γ. Here k is in the reciprocal axes of the conventional cell."], "on_the_method": {"known_error": "On compounds with a large volume per atom in our tests, it missed measured formation enthalpies by 0.06 eV per atom and volumes by 1.7% on average. Its competing phases and elements may have used any of our builds. Put on one zero, their energies agreed within 0.13 meV per atom in nine of ten, but about one magnetic run in fifty ended in another state."}}, "run_times": {"relaxation_and_ground_state": ["The learned potential PET-MAD, first guess at the structure, which DFT may not use (20 atoms): 11 s on 4 vCPUs (Intel Xeon).", "r²SCAN+rVV10 single point, 2 runs (20 atoms): 18 s (18 k-points, spin-polarised) and 18 s (75 k-points) on 16 vCPUs (Intel Xeon).", "r²SCAN+rVV10 relaxation (20 atoms, 18 k-points, 8 steps): 26 s on 16 vCPUs (Intel Xeon).", "r²SCAN+rVV10 single point with band energies, 3 runs (20 atoms, 18 k-points): from 13 s (bands at 17 k-points) to 31 s (bands at 65 k-points) on 16 vCPUs (Intel Xeon), summing to 59 s.", "Together these used 33 vCPU-minutes."]}}